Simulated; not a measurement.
{"formula": "Cs3Cu2NpBr9", "space_group": "P-3m1", "property": "magnetic ground state among collinear orders", "method": {"name": "r²SCAN+U+rVV10 (U = 3 eV on Cu)", "program": "dft", "known_error": "It can choose the wrong order, or give one to a crystal that really has none, and on three antiferromagnets of divalent Cu in our tests, r²SCAN with a U made the strongest coupling 1.3 to 1.9 times the measured one."}, "notes": ["The moments are spins alone, and a site's is that within a sphere whose radius is about 0.4 of its atom's shortest bond.", "A partly filled 5f shell has several states in r²SCAN, and a calculation can end in one that is up to 0.1 eV per atom above the lowest, with another gap and another ranking of the magnetic orders.", "The moments on neptunium are the spins alone, without the orbital moment, which opposes the spin and is usually as large or larger. The real moments on neptunium, and their order, may be quite different, or they may vanish.", "r²SCAN puts the filled 5f levels of neptunium too high and the empty ones too low, so the real gap may be much wider than r²SCAN's, as it was by 1.5 to 2 eV in our tests of three dioxides."], "caution": "Some of these results are doubtful; see the notes after them.", "structure": {"cell": {"a": 7.728, "c": 9.438}, "sites": [["Cs", "1a", 0, 0, 0], ["Cs", "2d", "1/3", "2/3", 0.3154], ["Cu", "2d", "1/3", "2/3", 0.8957], ["Np", "1b", 0, 0, 0.5], ["Br", "3e", 0.5, 0, 0], ["Br", "6i", 0.1695, 0.8305, 0.6673]], "relaxed_in": "r²SCAN+U+rVV10 (U = 3 eV on Cu)", "starting_structure": "a calculated one from the Alexandria database"}, "values": {"magnetic_order": "ferromagnetic", "kind_of_order_is_decided_in_this_method": false, "net_moment_μB_per_formula_unit": 3.0, "magnetisation_T": 0.072, "site_moments_μB": {"Np": 3.02}, "list_of_orders": [{"order": "spins opposed in 2/3 of the Np–Np pairs at 7.73 Å and none at 9.44 Å", "energy_meV_per_magnetic_atom": -173}, {"order": "spins opposed in none of the Np–Np pairs at 7.73 Å and all at 9.44 Å", "energy_meV_per_magnetic_atom": -0.2}, {"order": "parallel spins", "energy_meV_per_magnetic_atom": 0}, {"order": "spins opposed in 2/3 of the Np–Np pairs at 7.73 Å and all at 9.44 Å", "energy_meV_per_magnetic_atom": 157}]}, "ground_state": {"method": "r²SCAN+U+rVV10", "program": "dft", "energy_above_hull_meV_per_atom": 50}, "notes_on_the_results": {"notes": ["By their coarse meshes of k-points, the list's energies can be several meV off.", "The crystal's relaxation moved far from the starting structure.", "The magnetic order is undecided, since the states that were compared may fill their orbitals differently. The values are for the one that ends lowest.", "This is the lowest state found from four collinear starts. The list's distances and energies, per Np, are from rougher runs with fewer k-points, on the structure relaxed from parallel spins. With the two compared states relaxed and with the full k-points, the best other state lies 1.1 meV per Np higher.", "The rougher runs and the final ones disagree by far more than their k-points explain, so they probably reached different fillings of the orbitals. So the differences from parallel spins in the list aren't couplings of the spins, and the order is in doubt.", "Its bands and formation energy have no values with spin–orbit coupling, since the further runs for that didn't find the crystal's gap again, even without the coupling.", "The sizes of their spin moments in μB with the coupling, and in brackets without it, are: Np 2.86 (3.01), net 2.88 (3.00) per formula unit."]}}